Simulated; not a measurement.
{"what": "Decomposition of CH2CHCHCCH2 in the gas", "formula": "C5H6", "about": "The first step by which one uncharged molecule falls into two, in the gas, which competes with atomic layer deposition. Routes of several steps, chains of radicals, reactions between molecules and those on surfaces weren't searched, and any of them can be far faster. The molecule is a precursor, a co-reactant or a possible by-product of a cycle that deposits a conductor, and may never have been made. Formulas show which atoms are joined, and no multiple bonds.", "method": {"program": "The DFT code, in Gaussian basis sets, with all electrons and scalar relativity (X2C), but for the values that are marked as in plane waves.", "search": "The learned potential OrbMol-v2 searched each species' shapes, conformers and spins. It also ranked the breaking of every bond outside a ring, and the usual eliminations, in which an atom or group moves through a ring of up to six to another that then leaves. It sought the saddles of up to six with low products. DFT followed the loss of each ligand from a metal, and what the potential found likeliest of the rest. Retro-ene steps, those that break two bonds of a ring, and most within one alkyl group weren't searched.", "structures": "The lowest few forms of each low spin, and the saddles, were relaxed in PBE0-D3(BJ), which also gave the harmonic vibrations. That used x2c-TZVPPall on C and H, and the energies' basis on other atoms.", "energies": "Single points on those structures, each with a search for lower electronic states, in x2c-TZVPPall (quadruple zeta from K on) with added diffuse functions, and with no counterpoise correction. Open shells are unrestricted, and so is a singlet where that lowers it. Each species has the spin that is lowest in ωB97M-V, which is the main method, and a saddle has the molecule's. ωB97M(2) is a double hybrid, which can fail badly for a partly filled d shell.", "CCSD(T)": "On restricted Hartree–Fock orbitals, in x2c-TZVPPall, plus MP2's change on going to x2c-QZVPPall with added diffuse functions. Hf to Hg instead have cc-pwCVTZ-PP and cc-pwCVQZ-PP, with core potentials. The valence is correlated, with any shells just under it. It isn't extrapolated to a complete basis.", "plane_waves": "Four functionals that are used on metals' surfaces are shown for comparison, and enter no rate. They are PAW single points on the same structures and spins, with 10 Å or more between periodic images, and cutoffs centred on 510 or 570 eV. RPBE has no dispersion, and optB88-vdW is close kin to rev-vdW-DF2, so their agreement shows little.", "thermal_terms": "An ideal gas of rigid rotors with unscaled harmonic vibrations, in one conformer. The entropy of modes under about 100 cm⁻¹ is damped by Grimme's formula. All the methods share these terms, and the spin–orbit shift.", "charges_and_bond_orders": "Intrinsic charges come from the DFT code's own form of intrinsic atomic orbitals, and bond orders are Wiberg–Mayer indices in similar orbitals.", "rates": "A channel with a saddle has transition-state theory's rate, with no tunnelling. One without is a rough ceiling, as no path was calculated: the equilibrium constant, times the rate at which its products would rejoin at every collision of hard spheres 5 Å across. That ceiling and kT/h cap every channel. A barrier to rejoining, a change of spin or the need to line up can make the real rate lower by powers of ten. Each is then slowed to 100 Pa of N2 by Lindemann and Hinshelwood's formula, with strong collisions and harmonic states. They're forward rates alone, and an error of 10 kJ/mol changes one 8-fold at 300 °C. The shared entropies' error can be tenfold too, and isn't in the spread."}, "check_against_measurements": "On 36 measured main-group bond enthalpies (nearly all to H, halogens or alkyls, and none of them to Ga or In), ωB97M-V is off by a mean of 10 kJ/mol (3.1%), and passes the marks that were set beforehand. A check on 9 measured activation energies (of β-hydride elimination from alkyls of B, Al and Ga, and of the decay of SiH4, Si2H6 and GeH4) missed its marks, as only 5 gave a saddle in PBE0. With ωB97M-V added for such saddles, 9 of the same cases give one, and ωB97M-V is off by a mean of 10 kJ/mol (6.3%), and most on Si2H6, whose saddle lies under its products. Its changes between like molecules are 83% off, and too few are clear for a verdict. Against 5 measured rates of silanes' and aluminium alkyls' eliminations at high pressure, the rates were off by a mean factor of 18.1 in ωB97M-V, 19.8 in PBE0-D3(BJ) and 86.0 in r²SCAN-D4. As free-energy barriers, in ωB97M-V, 8 differences between them of over 0.2 eV (0.68 on average) were 29% off, and 100% had the right sign. So ωB97M-V missed our pass mark (tenfold, with differences under 50% off and 85% right in sign). No transition metal's rate was checked, nor the slowing at low pressure.", "searched": {"starts_of_the_molecule": 32, "channels_ranked_by_the_learned_potential": 10, "saddles_sought": 2, "saddles_that_it_found": 2}, "doubts": ["A molecule with a ring or a multiple bond often falls apart fastest by a shift of hydrogen, a retro-ene step or its ring's opening, which the total lacks."], "channels": [{"reaction": "CH2CHCHCCH2 → CH2CHCHCCH + H", "how": "a covalent bond breaks", "products_less_the_molecule": {"enthalpy_at_298_K_kJ_per_mol": {"ωB97M-V": 352.6, "PBE0-D3(BJ)": 341.5, "r²SCAN-D4": 333.7, "ωB97M(2)": 349.6, "CCSD(T)": 350.2}, "agreement": "They agree on its sign, and span 19 kJ/mol, or 5% of ωB97M-V's.", "the_same_in_plane_waves": {"rev-vdW-DF2": 351.4, "r²SCAN+rVV10": 333.5, "optB88-vdW": 347.1, "RPBE": 331.4}, "PBE0-D3(BJ)_entropy_at_298_K_and_1_bar_J_per_mol_K": 118}, "ceiling_on_the_forward_rate_at_300_°C": {"log10_per_s_in_100_Pa_of_N2": {"ωB97M-V": -15.2, "PBE0-D3(BJ)": -14.2, "r²SCAN-D4": -13.5, "ωB97M(2)": -14.9, "CCSD(T)": -15.0}, "in_ωB97M-V": {"at_high_pressure": {"log10_per_s": -15.2, "Arrhenius_energy_kJ_per_mol": 356, "log10_of_the_prefactor_per_s": 17.2}, "log10_of_the_share_of_10_Pa_of_this_reactant_that_this_step_alone_would_split_at_equilibrium": -10.9}}}, {"reaction": "CH2CHCHCCH2 → CH2CHCCCH2 + H", "how": "a covalent bond breaks", "products_less_the_molecule": {"enthalpy_at_298_K_kJ_per_mol": {"ωB97M-V": 362.6, "PBE0-D3(BJ)": 343.8, "r²SCAN-D4": 333.4, "ωB97M(2)": 363.0, "CCSD(T)": 362.8}, "agreement": "They agree on its sign, and span 30 kJ/mol, or 8% of ωB97M-V's.", "the_same_in_plane_waves": {"rev-vdW-DF2": 350.8, "r²SCAN+rVV10": 333.6, "optB88-vdW": 346.7, "RPBE": 327.8}, "PBE0-D3(BJ)_entropy_at_298_K_and_1_bar_J_per_mol_K": 123}, "ceiling_on_the_forward_rate_at_300_°C": {"log10_per_s_in_100_Pa_of_N2": {"ωB97M-V": -15.9, "PBE0-D3(BJ)": -14.2, "r²SCAN-D4": -13.3, "ωB97M(2)": -15.9, "CCSD(T)": -15.9}, "in_ωB97M-V": {"at_high_pressure": {"log10_per_s": -15.9, "Arrhenius_energy_kJ_per_mol": 366, "log10_of_the_prefactor_per_s": 17.4}, "log10_of_the_share_of_10_Pa_of_this_reactant_that_this_step_alone_would_split_at_equilibrium": -11.2}}}, {"reaction": "CH2CHCHCCH2 → CH2CCHCCH + H2", "how": "H moves from C to H through a ring of 6 atoms, and the bond between that H and C breaks", "products_less_the_molecule": {"enthalpy_at_298_K_kJ_per_mol": {"ωB97M-V": 188.7, "PBE0-D3(BJ)": 206.4, "r²SCAN-D4": 195.4, "ωB97M(2)": 185.0, "CCSD(T)": 183.3}, "agreement": "They agree on its sign, and span 23 kJ/mol, or 12% of ωB97M-V's.", "the_same_in_plane_waves": {"rev-vdW-DF2": 181.2, "r²SCAN+rVV10": 196.0, "optB88-vdW": 177.6, "RPBE": 173.7}, "PBE0-D3(BJ)_entropy_at_298_K_and_1_bar_J_per_mol_K": 125}, "saddle": {"notes": "It's the lowest of 24 tries with the learned potential, refined in PBE0-D3(BJ). It was followed downhill to both sides in PBE0-D3(BJ).", "over_the_molecule": {"enthalpy_at_298_K_kJ_per_mol": {"ωB97M-V": 357.3, "PBE0-D3(BJ)": 346.6, "r²SCAN-D4": 329.0, "ωB97M(2)": 356.3, "CCSD(T)": 350.0}, "agreement": "They agree on its sign, and span 28 kJ/mol, or 8% of ωB97M-V's.", "the_same_in_plane_waves": {"rev-vdW-DF2": 312.1, "r²SCAN+rVV10": 328.7, "optB88-vdW": 315.6, "RPBE": 321.3}, "PBE0-D3(BJ)_entropy_at_298_K_and_1_bar_J_per_mol_K": -3}, "in_PBE0-D3(BJ)": {"imaginary_wavenumber_cm⁻¹": 1182, "breaking": [{"bond": "C–H", "length_Å": 1.583, "PBE0_order": 0.33}, {"bond": "C–H", "length_Å": 1.572, "PBE0_order": 0.32}], "forming": [{"bond": "H–H", "length_Å": 0.925, "PBE0_order": 0.57}], "atoms_Å": "C 0.000 0.000 0.000; H -0.058 -1.053 0.187; H 1.419 0.436 -0.518; C -0.383 1.166 0.208; C 0.134 2.436 0.149; H -0.327 3.223 -0.438; C 1.467 2.489 0.446; H 1.908 1.208 -0.373; C 2.499 2.958 1.098; H 3.515 2.732 0.799; H 2.358 3.576 1.979"}}, "forward_rate_at_300_°C": {"log10_per_s_in_100_Pa_of_N2": {"ωB97M-V": -19.6, "PBE0-D3(BJ)": -18.6, "r²SCAN-D4": -17.0, "ωB97M(2)": -19.5, "CCSD(T)": -18.9}, "in_ωB97M-V": {"at_high_pressure": {"log10_per_s": -19.6, "Arrhenius_energy_kJ_per_mol": 363, "log10_of_the_prefactor_per_s": 13.5}, "log10_of_the_share_of_10_Pa_of_this_reactant_that_this_step_alone_would_split_at_equilibrium": -3.2}}}], "these_channels_together": {"conditions": "10 Pa of the vapour in 100 Pa of N2. In ωB97M-V at 300 °C the fastest is CH2CHCHCCH2 → CH2CHCHCCH + H, which has only a ceiling. It's for single molecules, with no oligomer counted.", "fastest_of_them_at_300_°C": {"ωB97M-V": "CH2CHCHCCH2 → CH2CHCHCCH + H", "PBE0-D3(BJ)": "CH2CHCHCCH2 → CH2CHCCCH2 + H", "r²SCAN-D4": "CH2CHCHCCH2 → CH2CHCCCH2 + H", "ωB97M(2)": "CH2CHCHCCH2 → CH2CHCHCCH + H", "CCSD(T)": "CH2CHCHCCH2 → CH2CHCHCCH + H"}, "log10_of_the_ceiling_on_the_forward_rate_per_s": {"100 °C": {"ωB97M-V": -32.5, "PBE0-D3(BJ)": -30.7, "r²SCAN-D4": -29.4, "ωB97M(2)": -32.1, "CCSD(T)": -32.2}, "200 °C": {"ωB97M-V": -22.0, "PBE0-D3(BJ)": -20.5, "r²SCAN-D4": -19.5, "ωB97M(2)": -21.7, "CCSD(T)": -21.8}, "300 °C": {"ωB97M-V": -15.1, "PBE0-D3(BJ)": -13.9, "r²SCAN-D4": -13.1, "ωB97M(2)": -14.9, "CCSD(T)": -14.9}, "400 °C": {"ωB97M-V": -10.3, "PBE0-D3(BJ)": -9.2, "r²SCAN-D4": -8.5, "ωB97M(2)": -10.1, "CCSD(T)": -10.1}}, "spread_across_methods_in_powers_of_ten": {"100 °C": 3.1, "200 °C": 2.5, "300 °C": 2.1, "400 °C": 1.8}, "°C_at_which_the_ceiling_on_the_forward_rate_reaches_0.01_per_s": {"ωB97M-V": 685, "PBE0-D3(BJ)": 645, "r²SCAN-D4": 620, "ωB97M(2)": 680, "CCSD(T)": 680}, "°C_at_which_CH2CHCHCCH2 → CH2CHCHCCH + H_alone_would_split_1%_of_10_Pa_of_its_reactant_at_equilibrium": {"ωB97M-V": "over 800", "PBE0-D3(BJ)": "over 800", "r²SCAN-D4": "over 800", "ωB97M(2)": "over 800", "CCSD(T)": "over 800"}}, "species": [{"species": "CH2CHCHCCH2", "spin_in_ωB97M-V": "singlet", "in_PBE0-D3(BJ)": {"bond_lengths_Å": {"C–H": [1.08, 1.09], "C–C": [1.3, 1.31, 1.33, 1.45]}, "dipole_moment_D": 0.25, "highest_filled_level_eV": -6.7, "orbital_gap_eV": 5.96, "zero_point_energy_kJ_per_mol": 234.8, "entropy_at_298_K_J_per_mol_K": 307, "atoms_Å": "C 0.000 0.000 0.000; H -0.352 -0.788 0.657; H -0.028 -0.190 -1.068; C 0.437 1.126 0.473; C 0.882 2.261 0.950; H 0.174 3.073 1.098; C 2.270 2.509 1.297; H 2.959 1.685 1.143; C 2.716 3.667 1.780; H 3.759 3.810 2.027; H 2.048 4.505 1.943"}}, {"species": "CH2CHCHCCH", "spin_in_ωB97M-V": "doublet", "in_PBE0-D3(BJ)": {"bond_lengths_Å": {"C–H": [1.06, 1.08, 1.09], "C–C": [1.21, 1.36, 1.39, 1.4]}, "atoms_Å": "C 0.000 0.000 0.000; H 0.644 0.367 -0.763; C -0.733 -0.417 0.871; C -1.577 -0.902 1.859; H -2.282 -1.680 1.582; C -1.565 -0.441 3.185; H -0.850 0.337 3.431; C -2.390 -0.913 4.158; H -3.116 -1.689 3.949; H -2.346 -0.528 5.168"}}, {"species": "H", "spin_in_ωB97M-V": "doublet"}, {"species": "CH2CHCCCH2", "spin_in_ωB97M-V": "doublet", "in_PBE0-D3(BJ)": {"bond_lengths_Å": {"C–H": [1.08, 1.09], "C–C": [1.24, 1.34, 1.35, 1.39]}, "atoms_Å": "C 0.000 0.000 0.000; H -0.404 0.568 -0.829; H 1.039 -0.300 -0.046; C -0.767 -0.323 1.056; C -1.466 -0.624 2.029; C -2.272 -0.949 3.111; H -3.303 -0.608 3.067; C -1.859 -1.648 4.191; H -2.541 -1.868 5.001; H -0.840 -2.004 4.273"}}, {"species": "CH2CCHCCH", "spin_in_ωB97M-V": "singlet", "in_PBE0-D3(BJ)": {"bond_lengths_Å": {"C–H": [1.06, 1.08, 1.09], "C–C": [1.2, 1.29, 1.31, 1.42]}, "atoms_Å": "C 0.000 0.000 0.000; H 0.356 0.836 -0.552; C -0.405 -0.938 0.633; C -0.872 -2.073 1.344; H -0.808 -3.037 0.846; C -1.370 -2.021 2.554; C -1.865 -1.987 3.751; H -1.230 -2.097 4.624; H -2.927 -1.842 3.915"}}, {"species": "H2", "spin_in_ωB97M-V": "singlet", "in_PBE0-D3(BJ)": {"bond_lengths_Å": {"H–H": [0.74]}, "atoms_Å": "H 0.000 0.000 0.000; H -0.017 0.678 -0.309"}}], "relaxed_again_in_plane_waves": {"method": "From the same search, relaxed in rev-vdW-DF2 with the spin held, and with vibrations by finite differences. Its entropy is harmonic, at 1 bar, with softer modes raised to 50 cm⁻¹.", "species": [{"species": "CH2CHCHCCH2", "in_rev-vdW-DF2": {"spin": "singlet", "entropy_at_298_K_J_per_mol_K": 309, "wavenumbers_cm⁻¹_(imaginary_as_negative)": "126 159 333 390 491 553 708 834 866 886 898 972 993 1080 1161 1268 1295 1396 1437 1622 1972 3021 3023 3053 3062 3088 3144"}}]}, "run_times": ["search over shapes, conformers and spins, with the learned potential OrbMol-v2, 5 runs (2 to 11 atoms): 13 to 35 s each on 4 vCPUs (AMD EPYC).", "rev-vdW-DF2 relaxations and vibrations in plane waves, in the DFT code (11 atoms): 663 s on 8 vCPUs (AMD EPYC).", "single points in four functionals in plane waves, in the DFT code, 8 runs (1 to 11 atoms): 44 to 259 s each on 8 vCPUs (AMD EPYC).", "PBE0-D3(BJ) relaxations and vibrations, in the DFT code, 6 runs (1 to 11 atoms): 3 to 80 s each on 4 vCPUs (AMD EPYC).", "single points in four functionals, with PBE0's charges and bond orders, in the DFT code, 7 runs (1 to 11 atoms): 4 to 79 s each on 4 vCPUs (AMD EPYC).", "survey of the ways to fall apart, with the learned potential OrbMol-v2 (11 atoms): 37 s on 4 vCPUs (AMD EPYC).", "CCSD(T) in a triple-zeta basis, and MP2 in a quadruple-zeta one, in the DFT code, 5 runs (9 to 11 atoms): 24 to 124 s each on 8 vCPUs (AMD EPYC).", "CCSD(T) in a triple-zeta basis, and MP2 in a quadruple-zeta one, in the DFT code, 2 runs (1 to 2 atoms): 2 to 3 s each on 4 vCPUs (AMD EPYC).", "search for a saddle point, with the learned potential OrbMol-v2, 2 runs (11 atoms): 108 to 159 s each on 4 vCPUs (AMD EPYC).", "PBE0-D3(BJ) saddle search and vibrations, in the DFT code (11 atoms): 134 s on 4 vCPUs (AMD EPYC)."]}